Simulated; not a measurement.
{"material": "amorphous Zr₇₈Nb₂₂", "nominal_atomic_percent": {"Nb": 22.0, "Zr": 78.0}, "how_its_cells_were_made": "The learned potential PET-MAD-S 1.6 cooled 6 melts of about 100 atoms (starting temperature 1900 to 2100 K) at 15 to 140 K/ps, with its pressure corrected to DFT's, to 45% of their starting temperature, and then to 300 K in a few ps. VASP, in r²SCAN at one k-point, without spin, then relaxed each glass's atoms and volume at 0 K. So fast a quench leaves more disorder than a real glass has, and the composition may really crystallise or unmix.", "remarks": ["Some of these results are doubtful; see the notes after them."], "cells": 5, "density": {"method": "The volume that VASP's r²SCAN gave after the learned potential's quench.", "known_error": "Against 31 measured amorphous metals it was 3% high on average, and its root-mean-square error in a change was 9%.", "g_per_cm3": 6.85}, "resistivity": {"method": "Calculated by the Kubo–Greenwood formula, in r²SCAN without spin, by our plane-wave PAW DFT code, at 500 eV on a shifted 3×3×3 mesh. The formula's delta function is broadened to a half-width of 0.1 eV at 1/e of its height. The cells' conductivities are averaged over the axes and then over the cells. The structure is VASP's relaxed one, with no thermal motion, so the temperature enters only by the Fermi function. Spin–orbit coupling, localisation beyond the cell, and a real sample's impurities, voids and surfaces are left out.", "known_error": "It narrowly missed our bar on 93 measured amorphous metals with under 40% of Mn, Fe and Co. It was about 10% low on average, and the root-mean-square error of the logarithm was 26% (32% among films), against 53% for one constant. By a split made afterwards, the 71 that are based on transition metals give 21% against 28%, with 83% of clearly different pairs in the right order, where our bar is 85%. All ten that measure over 300 µΩ cm came out at 0.4 to 0.7 of that. Only one of the 93 held nitrogen, and none was a boride or phosphide of an early transition metal.", "numerical_tests": "In tests on other cells, a 4×4×4 mesh moved seven resistivities by −2 to +7%. In PBEsol, 200 atoms moved three glasses' by about 1%, and raised a better conductor's by 19%. Our own sum on VASP's matrix elements agreed within 3% in three cells, in r²SCAN and PBEsol.", "cautions": ["Some of these results are doubtful; see the notes after them."], "at_300_k_microohm_cm": 140.0, "its_standard_error_over_the_cells": 2.0, "by_cell_microohm_cm": {"1": 144.0, "2": 143.0, "3": 134.0, "4": 139.0, "5": 142.0}, "at_other_broadenings_microohm_cm": {"0.05 eV": 143.0, "0.2 eV": 134.0, "0.4 eV": 128.0}, "notes_on_the_results": {"cautions": ["In cells 2, 4 and 5, the program found no broadening at which the conductivity is level at 300 K.", "Among the checked alloys that were calculated at 100 to 200 µΩ cm, one constant did as well as this method (22%), so a small difference from another such alloy may not be real."]}}, "thermal_conductivity": {"method": "The electrons' part is from the same Kubo–Greenwood sums, in r²SCAN without spin, by our plane-wave PAW DFT code. The vibrations' part is by the harmonic theory of Allen and Feldman, in r²SCAN without spin, by our plane-wave PAW DFT code. That relaxed the atoms of cells 1 and 2 again, and found the force constants by perturbation theory, at 500 eV and Γ with the levels smeared by 0.2 eV. They were interpolated to 4×4×4 wavevectors, and the theory's delta function was given a standard deviation of 0.43 to 0.44 meV. The structure is frozen at every temperature. Anharmonicity and the long free paths of sound waves are left out.", "known_error": "It failed our check on 17 totals from laboratories, with a root-mean-square error of the logarithm of 44%, against 42% for a guess from one resistivity for all. Without one paper's three Fe–Sn films, whose values are indirect, those are 27 and 39%. By a split made afterwards, the seven non-magnetic ones, all bulk glasses of Zr or Pd, give 9 and 15%, but are too few to judge by. The electrons' part has the resistivity's error. In five non-magnetic glasses the vibrations' part was 0.4 to 0.8 of what the measured total leaves after the Wiedemann–Franz law. Only room temperature was compared.", "cautions": ["Some of these results are doubtful; see the notes after them."], "total_at_300_k_w_per_m_k": 5.99, "electrons_part_at_300_k_w_per_m_k": 5.37, "their_lorenz_number_v2_per_k2": 2.51e-08, "vibrations_part_at_300_k_w_per_m_k": 0.63, "total_by_temperature_w_per_m_k": {"100 K": 2.26, "150 K": 3.21, "200 K": 4.14, "250 K": 5.06, "300 K": 5.99, "400 K": 7.87, "500 K": 9.76, "600 K": 11.7}, "notes_on_the_results": {"cautions": ["In cell 1, some interpolated modes away from Γ are imaginary, and are left out.", "Cell 1: It had an imaginary mode of 13.8 cm⁻¹ at Γ, and was pushed along that and relaxed again."]}}, "thermopower": {"method": "The same Kubo–Greenwood sums, in r²SCAN without spin, by our plane-wave PAW DFT code.", "known_error": "It isn't converged in the mesh or the broadening, and halving or doubling that flipped its sign in about a third of 270 alloys. In three papers' nine glasses, eight of them based on Ca or Ga, its sign was right, and its root-mean-square error was 4 µV/K, against 6 for guessing zero. It didn't follow their changes with composition.", "at_300_k_microvolt_per_k": 2.9, "its_standard_error_over_the_cells": 0.8, "at_other_broadenings_microvolt_per_k": {"0.05 eV": 3.6, "0.2 eV": 1.6}}, "density_of_states": {"method": "Our sums over the same levels, in r²SCAN without spin, by our plane-wave PAW DFT code, each broadened by exp(−x²/s²) with s = 0.15 eV, and counting both spins.", "known_error": "It wasn't checked against measurements. A measured Sommerfeld coefficient is larger than the bare one, by the electrons' coupling to vibrations and spins.", "at_the_fermi_level_per_ev_and_atom": 1.1, "bare_sommerfeld_coefficient_mj_per_k2_and_mole_of_atoms": 2.7, "by_depth_below_the_fermi_level_per_ev_and_atom": {"0.5 eV": 1.38, "1 eV": 1.45, "1.5 eV": 1.24, "2 eV": 0.96, "2.5 eV": 1.17, "3 eV": 0.99, "3.5 eV": 0.29, "4 eV": 0.22, "4.5 eV": 0.12, "5 eV": 0.07, "5.5 eV": 0.04, "6 eV": 0.0, "6.5 eV": 0.0, "7 eV": 0.0, "7.5 eV": 0.0, "8 eV": 0.0}}, "thermodynamics": {"method": "Our harmonic sums over the modes of cells 1 and 2, in r²SCAN without spin, by our plane-wave PAW DFT code, at constant volume and with no part for electrons or spins.", "known_error": "They weren't checked against measurements. They leave out anharmonicity, expansion, the glass transition and the configurational entropy.", "heat_capacity_j_per_g_k": {"100 K": 0.203, "150 K": 0.237, "200 K": 0.251, "250 K": 0.259, "300 K": 0.263, "400 K": 0.267, "500 K": 0.269, "600 K": 0.27}, "vibrational_entropy_at_300_k_j_per_k_and_mole_of_atoms": 40.1, "zero_point_energy_mev_per_atom": 23.9}, "notes_on_the_results": {"remarks": ["4 of the 6 melts showed Bragg peaks at first, and ended amorphous only when cooled again, faster.", "1 of the 6 melts ended with crystallites or stacked layers, and is left out."]}, "run_times": ["r²SCAN ground state and Kubo–Greenwood sums in our DFT code, 5 runs (100 atoms): 378 to 461 s each on 16 vCPUs (AMD EPYC).", "r²SCAN relaxation, perturbation theory and Allen–Feldman sums in our DFT code, 2 runs (100 atoms): 3,813 to 7,558 s each on 16 vCPUs (AMD EPYC)."]}